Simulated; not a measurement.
{"formula": "RbAuSe", "space_group": "Cmcm", "property": "point defect", "of": {"defect": "Se vacancy"}, "method": {"name": "DD-RSH-CAM supercell at one k-point, with the atoms held where r²SCAN+rVV10 left them after a search in PBEsol, and corrected for its size", "program": "VASP 6.6.1, with our DFT code for the band gap and the permittivities, and pydefect 0.10.1 for the correction", "known_error": "Seven anion vacancies' levels were 0.2 eV from measured ones on average."}, "notes": ["Charges from +2 to −2 were calculated, in a supercell of 48 atoms whose images lie 12.6 Å apart. There, at one mean-value k-point, away from Γ, VASP relaxed twelve defect structures with PBEsol, and then, with r²SCAN+rVV10, the best at each charge that the defect held. A relaxation stops, often at its first step in the second functional, once it is predicted to gain under 4 meV more in the first or 8 meV in the second, and that gain is counted. One that runs out of steps may have up to 50 meV left. The size correction (after Kumagai and Oba) uses a static permittivity of 5.3 to 9.5 by axis.", "The remaining notes are on the crystal's structure and ground state.", "The gap in r²SCAN+rVV10 is typically 20 to 30% too narrow, by our tests.", "With spin–orbit coupling a gap in r²SCAN+rVV10 is usually too narrow, so it needn't be nearer the real one than the gap without."], "caution": "Some of these results are doubtful; see the notes after them.", "values": {"host_band_gap_eV": 3.48, "stable_charges": [1, 0, -2], "transition_levels": [{"charges": "+1/0", "above_valence_band_eV": 0.4, "below_conduction_band_eV": 3.08}, {"charges": "0/-2", "above_valence_band_eV": 3.23, "below_conduction_band_eV": 0.26}]}, "structure": {"cell": {"a": 6.719, "b": 8.348, "c": 6.688}, "sites": [["Rb", "4c", 0, 0.3686, 0.25], ["Au", "4a", 0, 0, 0], ["Se", "4c", 0, 0.788, 0.25]], "relaxed_in": "r²SCAN+rVV10", "starting_structure": "a measured one from the Crystallography Open Database"}, "ground_state": {"method": "r²SCAN+rVV10", "program": "our DFT code", "energy_above_hull_meV_per_atom": 0, "magnetic_order": "none"}, "notes_on_the_results": {"notes": ["VASP then ran DD-RSH-CAM on four of the defect's structures and on the perfect cell, with the atoms held. Those are the states that were stable in r²SCAN or might become so, and the hybrid hasn't tested any other charge. The valence-band top is the perfect cell's highest level, moved by r²SCAN's step from its k-point to the true top, and the gap of 3.5 eV is DD-RSH-CAM's by our DFT code. These values leave out spin–orbit coupling, which narrows the ground state's gap by 0.10 eV. DD-RSH-CAM's share of exact exchange falls from 100% at short range to 22% at long range, which is the inverse of the crystal's electronic permittivity, and is half way between at 0.4 Å. Where a band edge is made of d levels whose shell isn't full, DD-RSH-CAM's gap can be far too wide: by 1 to 3 eV in the monoxides from MnO to NiO (Liu et al., 2020, J. Phys.: Condens. Matter 32, 015502). In our tests it is 0.7 eV too wide in TiO₂, whose shell is empty, and in LiCoO₂, whose cobalt has no moment, it is 6.5 eV where HSE06 gives 4.2.", "As the Fermi level rises through the gap, the defect's charge goes from +1 to 0, then −2. (+1/0) lies 0.40 eV above the valence-band top and 3.08 eV below the conduction-band bottom. (0/−2) lies 3.23 eV above the valence-band top and 0.26 eV below the conduction-band bottom. It takes more than one electron at once (negative U), and there the charge −1 lies 0.21 eV higher.", "Counting from the valence-band top, the study from r²SCAN+rVV10's energies, in HSE06's gap of 2.7 eV, has (0/−2) at 2.52 eV. That puts (0/−2) 0.14 eV below HSE06's conduction-band bottom.", "At a charge of +1, with one unpaired electron and 84% of the atoms' spin on two Se and two Au, its 2 nearest Au (at first 2.43 Å away) move about 0.15 Å inwards. At a charge of 0, its 2 nearest Au (at first 2.43 Å away) move about 0.2 Å inwards. At a charge of −2, its 2 nearest Au (at first 2.43 Å away) move about 0.75 Å inwards.", "At a charge of +1, DD-RSH-CAM leaves a force of 0.8 eV/Å, net of any in the perfect cell, on an atom, so that state might gain up to some tenths of an eV by relaxing.", "That near the conduction-band bottom, and at so high a charge, (0/−2) may not lie in the gap at all, given the error of the correction for the cell's size."]}, "run_times": {"this_property": ["Our DFT code, r²SCAN DFPT permittivity and Born charges with their ground state (6 atoms, 72 k-points, further k-points of its own for the field's response): 23 s on 4 vCPUs (Intel Xeon 6975P-C).", "Our DFT code, RPA@r²SCAN dielectric matrix at one q-point with its ground state (6 atoms, 4 k-points, 782 empty bands, 150 eV screening cutoff): 26 s on 16 vCPUs (Intel Xeon).", "Our DFT code, DD-RSH-CAM single point (6 atoms, 64 k-points): 29 s on 16 vCPUs (AMD EPYC).", "Our DFT code, DD-RSH-CAM's screened stand-in single point with band energies (6 atoms, 64 k-points, bands at 3 k-points): 48 s on 16 vCPUs (AMD EPYC).", "Our DFT code, r²SCAN single point, 2 runs (6 atoms): 6 s (60 k-points) and 6 s (192 k-points) on 4 vCPUs (AMD EPYC).", "Our DFT code, r²SCAN single point with band energies, 4 runs (6 atoms, 60 k-points): from 6 s to 8 s (both of those: bands at 16 k-points) on 4 vCPUs (AMD EPYC), summing to 29 s.", "Our DFT code, HSE06 single point with band energies (6 atoms, 64 k-points, bands at 3 k-points): 50 s on 16 vCPUs (AMD EPYC).", "Our DFT code, r²SCAN single point with band energies (6 atoms, 108 k-points, bands at 4 k-points): 8 s on 4 vCPUs (AMD EPYC).", "Our DFT code, r²SCAN DFPT Γ-point phonons, permittivity and Born charges with their ground state (6 atoms, 72 k-points, further k-points of its own for the field's response): 24 s on 16 vCPUs (AMD EPYC).", "pydefect, finite-size charge corrections, 15 runs: 2 to 3 s each on 4 vCPUs, summing to 31 s.", "Its runs, timed or not, include those on the perfect crystal, and the semilocal search for the defect's structures."]}}